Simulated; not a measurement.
{"formula": "Pd3RhTe2", "space_group": "Ibam", "property": "plasma frequency and Fermi velocity", "method": {"name": "r²SCAN", "program": "The DFT code and BoltzTraP2 26.3.1", "known_error": "In our tests on 28 metals, its plasma frequencies missed the measured ones by 13% in the median and were mostly too high, most of all in the magnets Fe and FeSn, at 1.7 and 2.6 times the measured."}, "notes": ["BoltzTraP2 interpolated the bands from 1129 irreducible k-points. The sums over the Fermi surface are at 300 K, without spin–orbit coupling. The plasma frequency is Drude's, unscreened. All electrons are taken to have one mean free path λ, which isn't calculated. Correlations that make electrons heavier are left out."], "values": {"plasma_frequency_eV": 3.83, "rms_fermi_velocity_1e5_m_per_s": 3.94, "resistivity_times_mean_free_path_1e-16_ohm_m2": 14.5, "lowest_plasma_frequency_eV": 3.18, "highest_plasma_frequency_eV": 4.3, "resistivity_times_mean_free_path_along_best_axis_1e-16_ohm_m2": 12.1, "resistivity_times_mean_free_path_along_worst_axis_1e-16_ohm_m2": 19.4}, "structure": {"cell": {"a": 5.89, "b": 12.96, "c": 5.77}, "sites": [["Pd", "4a", 0, 0, 0.25], ["Pd", "8j", 0.2495, 0.1551, 0], ["Rh", "4b", 0.5, 0, 0.25], ["Te", "8j", 0.2351, 0.3634, 0]], "relaxed_in": "r²SCAN", "starting_structure": "a calculated one from the Alexandria database"}, "ground_state": {"method": "r²SCAN", "program": "dft", "energy_above_hull_meV_per_atom": 87, "magnetic_order": "none"}, "notes_on_the_results": {"notes": ["The plasma frequency is 4.30 eV along a, 3.92 along c and 3.18 along b, with a root mean square of 3.83. On their own k-mesh, these sums have 0.66 states per eV and atom at the Fermi level.", "The resistivity times λ is 12.1 × 10⁻¹⁶ Ω m² along a, 13.8 along c and 19.4 along b, with a harmonic mean of 14.5."]}, "run_times": {"this_property": ["r²SCAN single point with band energies, 8 runs (12 atoms, 200 k-points): from 10 s (bands at 166 k-points) to 59 s (bands at 565 k-points) on 16 vCPUs, summing to 3.6 min.", "BoltzTraP2, band interpolation and Boltzmann transport, 4 runs (12 atoms, 7 bands): from 3 s (65 irreducible k-points) to 7 s (1,129 irreducible k-points) on 4 vCPUs (AMD EPYC), summing to 17 s.", "Together these used 59 vCPU-minutes."]}}